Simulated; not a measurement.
{"formula": "NaInSi2O6", "space_group": "C2/c", "property": "Seebeck coefficient against doping and temperature", "of": {"carriers": "electrons"}, "method": {"name": "Boltzmann equation at a constant relaxation time, on r²SCAN's bands with spin–orbit coupling", "program": "The DFT code and BoltzTraP2 26.3.1", "known_error": "In our only tests with gaps over 1 eV in r²SCAN, on three oxides and TiCoSb, whose gaps reach 2.2 eV, it fell short of all 14 measured coefficients, typically by a third."}, "notes": ["BoltzTraP2 interpolated the bands from 194 k-points that symmetry leaves distinct, and misses further points near the edges by about 1 meV.", "Each mass is that of one parabolic band with as many electrons and the same conductivity or Seebeck coefficient.", "The values without an axis are for grains of all orientations side by side. In so low a symmetry the axes are the conductivity's principal ones, which are found anew at each doping and temperature.", "While one sign of carrier conducts, the coefficient depends on how the relaxation time changes with energy, and not on its length. The second set of values has scattering in proportion to the density of states, which in doped crystals missed measurements by more, nearly always falling short, and sometimes had the wrong sign.", "The highest power factor is sought among the dopings of 10¹⁷ to 10²¹ per cm³ that give the coefficient the carriers' own sign, and leave the Fermi level within 0.5 eV of the gap.", "Doping only moves the Fermi level in the static crystal's bands, which is crude at 10²¹ per cm³. Phonon drag and polarons are left out, and whether the crystal can be so doped or so heated isn't calculated.", "The remaining notes are on the crystal's structure and ground state.", "The gap in r²SCAN is typically 20 to 30% too narrow, by our tests."], "caution": "Some of these results are doubtful; see the notes after them.", "values": {"net_doping_per_cm3": [1e+18, 1e+19, 1e+20, 1e+21], "seebeck_coefficient_microvolt_per_K": {"300 K": [-387, -198, -61, null], "600 K": [-478, -282, -113, null], "900 K": [-531, -335, -153, null]}, "seebeck_coefficient_with_scattering_by_density_of_states_microvolt_per_K": {"300 K": [-338, -156, -38, null], "600 K": [-428, -235, -77, null], "900 K": [-480, -285, -110, null]}, "seebeck_coefficient_by_axis_microvolt_per_K": {"best conducting": {"300 K": [-387, -198, -61, null], "600 K": [-478, -283, -113, null], "900 K": [-531, -335, -154, null]}, "second": {"300 K": [-387, -198, -61, null], "600 K": [-478, -282, -113, null], "900 K": [-531, -335, -153, null]}, "third": {"300 K": [-387, -198, -61, null], "600 K": [-477, -282, -112, null], "900 K": [-531, -334, -153, null]}}, "conductivity_over_relaxation_time_1e18_per_ohm_m_s": {"300 K": [0.063, 0.63, 6.0, null], "600 K": [0.061, 0.61, 5.9, null], "900 K": [0.059, 0.59, 5.7, null]}, "conductivity_over_relaxation_time_by_axis_1e18_per_ohm_m_s": {"best conducting": {"300 K": [0.068, 0.67, 6.4, null], "600 K": [0.066, 0.65, 6.3, null], "900 K": [0.064, 0.64, 6.1, null]}, "second": {"300 K": [0.064, 0.63, 6.0, null], "600 K": [0.062, 0.61, 5.9, null], "900 K": [0.06, 0.6, 5.8, null]}, "third": {"300 K": [0.059, 0.58, 5.5, null], "600 K": [0.057, 0.56, 5.4, null], "900 K": [0.055, 0.55, 5.3, null]}}, "fermi_level_above_the_conduction_band_bottom_eV": {"300 K": [-0.05, 0.02, 0.17, null], "600 K": [-0.16, -0.03, 0.16, null], "900 K": [-0.29, -0.1, 0.13, null]}, "conductivity_mass_in_electron_masses": {"300 K": [0.45, 0.45, 0.47, null], "600 K": [0.46, 0.46, 0.48, null], "900 K": [0.47, 0.48, 0.49, null]}, "seebeck_mass_in_electron_masses": {"300 K": [0.44, 0.44, 0.45, null], "600 K": [0.44, 0.44, 0.45, null], "900 K": [0.45, 0.45, 0.45, null]}, "highest_power_factor_over_relaxation_time_1e10_W_per_m_K2_s": {"300 K": 2.7, "600 K": 7.6, "900 K": 14}, "doping_at_that_power_factor_per_cm3": {"300 K": 3e+19, "600 K": 7e+19, "900 K": 1e+20}, "seebeck_coefficient_at_that_power_factor_microvolt_per_K": {"300 K": -130, "600 K": -134, "900 K": -135}, "gap_of_these_bands_eV": 4.49}, "structure": {"cell": {"a": 9.934, "b": 9.136, "c": 5.382, "beta": 107.46}, "sites": [["Na", "4e", 0, 0.198, 0.25], ["In", "4e", 0, 0.605, 0.25], ["Si", "8f", 0.208, 0.0864, 0.7497], ["O", "8f", 0.1198, 0.4196, 0.1538], ["O", "8f", 0.1425, 0.2455, 0.6792], ["O", "8f", 0.1509, 0.011, 0.9783]], "relaxed_in": "r²SCAN", "starting_structure": "a calculated one from the Materials Project"}, "ground_state": {"method": "r²SCAN", "program": "dft", "energy_above_hull_meV_per_atom": 0, "magnetic_order": "none"}, "notes_on_the_results": {"notes": ["The bands have a gap of 4.49 eV, against a gap of 4.49 eV without spin–orbit coupling.", "Within 0.3 eV of their bottom, the conduction bands have minima at Γ (one valley).", "A null Seebeck coefficient at one doping is where the Fermi level would lie over 0.5 eV beyond the gap, which wasn't calculated."]}, "run_times": {"this_property": ["r²SCAN+SOC single point with band energies, 3 runs (20 atoms, 40 k-points): from 23 s (bands at 40 k-points) to 50 s (bands at 139 k-points) on 16 vCPUs (AMD EPYC), summing to 99 s.", "BoltzTraP2, band interpolation and Boltzmann transport (20 atoms, 11 bands, 194 irreducible k-points): 6 s on 4 vCPUs (AMD EPYC).", "BoltzTraP2, band interpolation and search for valleys (20 atoms, 11 bands, 194 irreducible k-points): 3 s on 4 vCPUs (AMD EPYC).", "Together these used 27 vCPU-minutes."]}}